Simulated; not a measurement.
{"formula": "Ba4AuZn3", "space_group": "Pmm2", "property": "Mössbauer parameters", "of": {"nucleus": "197Au"}, "method": {"name": "r²SCAN", "program": "dft", "known_error": "Those of linear gold(I) were 11 to 38% too small, and those of square-planar gold(III) up to 1.9 mm/s off, most of all where the measured one is near zero."}, "notes": ["Spin–orbit coupling is left out, which can move the gradients at and beside Au. In our tests it moved some heavy elements' by next to nothing, and Bi's in Bi₂Se₃ by over half.", "The line was fitted to shifts from −1.47 to +2.45 mm/s, so one outside that range may be further off."], "structure": {"cell": {"a": 5.11, "b": 4.645, "c": 11.686}, "sites": [["Ba", "1a", 0, 0, 0], ["Ba", "1b", 0, 0.5, 0.2928], ["Ba", "1c", 0.5, 0, 0.5042], ["Ba", "1d", 0.5, 0.5, 0.7951], ["Au", "1a", 0, 0, 0.7074], ["Zn", "1b", 0, 0.5, 0.5966], ["Zn", "1c", 0.5, 0, 0.1932], ["Zn", "1d", 0.5, 0.5, 0.1008]], "relaxed_in": "r²SCAN", "starting_structure": "a calculated one from the Alexandria database"}, "values": {"sites": {"Au": {"isomer_shift_mm_per_s": null, "quadrupole_splitting_mm_per_s": -1.46, "Vzz_1e21_V_per_m2": -13.7, "asymmetry": 0.17, "Vzz_axis": "along b"}}}, "ground_state": {"method": "r²SCAN", "program": "dft", "energy_above_hull_meV_per_atom": 22, "magnetic_order": "none"}, "notes_on_the_results": {"notes": ["The parameters are for atoms at rest. Velocities are for the γ ray of 77.3 keV. The splitting has the sign of eQVzz, for the ground level's tabulated quadrupole moment Q of +547 mb (Stone, IAEA, INDC(NDS)-0833, 2021).", "At Au the isomer shift comes out as +6.08 mm/s.", "By Löwdin's projections in the DFT code, Au's d orbitals hold 9.72 electrons, and dxy + dx²−y² − (dxz + dyz)/2 − dz² is 0.00, with z along the axis of Vzz. These counts move charge from anions to cations, so they compare only between sites with like neighbours, and to about 0.03 electron. A positive imbalance makes Vzz more positive, but uneven p orbitals, which aren't counted, often outweigh it.", "The isomer shift is against a source in Pt, from the density at the nucleus by a straight line that is fitted to the measured shifts of 12 sites. It misses those by nearly a fifth of their range, so the shift isn't given as a value."]}, "run_times": {"this_property": ["r²SCAN single point with electric field gradients (8 atoms, 1,430 k-points): 3.3 min on 4 vCPUs (Intel Xeon).", "r²SCAN single point with electric field gradients on a coarser k-mesh as a check (8 atoms, 648 k-points): 90 s on 4 vCPUs (Intel Xeon).", "r²SCAN single point (8 atoms, 336 k-points): 73 s on 4 vCPUs (AMD EPYC).", "Together these used 24 vCPU-minutes."]}}